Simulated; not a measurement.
{"material": "amorphous Si₅₈C₁₉H₁₆O₇ at 2.457 g/cm³", "nominal_atomic_percent": {"C": 19.0, "H": 16.0, "O": 7.0, "Si": 58.0}, "how_its_cells_were_made": "Learned potentials (NEPs) cooled 6 melts of about 114 atoms (starting temperature 3000 to 3300 K) at 6.7 to 7.3 K/ps, at the stated density. Of several coolings of each, the amorphous one of lowest energy was annealed by the learned potential PET-MAD. The amorphous ones were 4 from the NEP fitted to PBEsol. VASP, in r²SCAN+rVV10 without spin, then relaxed each glass's atoms at 0 K. Springs hindered gas molecules from forming while it was hot, and O from bonding to C or H. The density is an input. So fast a quench leaves far more dangling bonds than a real film has, and the composition may really crystallise or unmix.", "cells": 4, "density": {"method": "It's an input.", "g_per_cm3": 2.46}, "pressure": {"method": "The static pressure at that density, in r²SCAN+rVV10 by our DFT code.", "known_error": "It was within 1.5 GPa of VASP's in 19 films. It depends on the quench, and isn't a prediction of a deposited film's stress.", "gpa": -0.4}, "thermal_conductivity": {"method": "Calculated by the harmonic theory of Allen and Feldman, in r²SCAN+rVV10 without spin, by our plane-wave PAW DFT code. That relaxed each cell's atoms again at its volume, to 0.003 eV/Å, and found its force constants by perturbation theory, at 500 eV and the k-point (¼, ¼, ¼). They were interpolated to 4×4×4 wavevectors, with the long-ranged forces of the Born charges. Those forces are left out in cells 1, 3 and 4, where the filled and empty levels at that k-point, which may be a defect's, lie within 0.5 eV, and the levels there are smeared by 0.05 eV. A mode's diffusivity sums its couplings to the others by the heat flux, and we gave that sum's delta function a Gaussian's standard deviation of 1.3 to 1.4 meV, which is four spacings of the lower half of the modes. The modes have Bose–Einstein statistics, and the structure is frozen at every temperature. Anharmonicity, the long free paths of sound waves, any electrons' heat and a film's interfaces are left out.", "known_error": "It failed its check, and can read far too low. For 17 films of silicon nitride, silicon and carbon at room temperature, it gave a median 0.7 of the measured value, and 0.4 to 1.0 for eight in ten. It told them apart no better than one constant does. Hydrogenated silicon came out at a third of the measured value, and a bulk diamond-like carbon at under a tenth. Three carbon films read 0.8 to 1.5 at room temperature, and 0.4 to 0.9 at 100 K.", "numerical_tests": "In tests on ten networks' cells, more k-points moved the value at 300 K by 1% or less, and the Born charges' forces by up to 3%. Twice the atoms raised silicon's by 11%. VASP's force constants, with our own sum, agreed within about 1% in one cell.", "cautions": ["Some of these results are doubtful; see the notes after them."], "at_300_k_w_per_m_k": 0.726, "its_standard_error_over_the_cells": 0.03, "by_cell_at_300_k_w_per_m_k": {"1": 0.71, "2": 0.664, "3": 0.78, "4": 0.75}, "thermal_diffusivity_at_300_k_mm2_per_s": 0.379, "by_temperature_w_per_m_k": {"100 K": 0.363, "150 K": 0.516, "200 K": 0.616, "250 K": 0.681, "300 K": 0.726, "400 K": 0.781, "500 K": 0.81, "600 K": 0.828}, "notes_on_the_results": {"cautions": ["In every cell, halving or doubling the Gaussian changes the value at 100 K by 14 to 16%."]}}, "minimum_thermal_conductivity": {"method": "Cahill and Pohl's formula, for comparison, with the speeds of sound from Voigt's averages of VASP's r²SCAN+rVV10 elastic constants. For those a learned potential proposed how the ions follow a strain.", "known_error": "For 17 films, the value at 300 K was a median 0.75 of the measured one, and 0.55 to 1.5 for eight in ten. It told them apart no better than one constant does.", "longitudinal_and_transverse_speeds_km_per_s": [8.17, 4.85], "at_300_k_w_per_m_k": 1.3, "at_high_temperature_w_per_m_k": 1.8}, "thermodynamics": {"method": "Our harmonic sums over the same r²SCAN+rVV10 modes of our DFT code, at constant volume.", "known_error": "They weren't checked against measurements. They leave out anharmonicity, expansion, the glass transition and the configurational entropy.", "heat_capacity_j_per_g_k": {"100 K": 0.237, "150 K": 0.41, "200 K": 0.56, "250 K": 0.683, "300 K": 0.78, "400 K": 0.916, "500 K": 1.0, "600 K": 1.06}, "vibrational_entropy_at_300_k_j_per_k_and_mole_of_atoms": 13.1, "zero_point_energy_mev_per_atom": 105.0}, "vibrations": {"method": "Our sums over the same harmonic r²SCAN+rVV10 modes and Allen–Feldman diffusivities of our DFT code, with the cells pooled. A participation ratio is 1 where all atoms share a mode's energy equally.", "known_error": "They weren't checked against measurements. In four cells of various glasses, VASP's wavenumbers agreed within about 5 cm⁻¹ (root mean square). So small a cell describes the lowest band poorly, and overstates a localised mode's participation ratio.", "columns": ["per cent of the modes", "their mean diffusivity in mm²/s", "per cent of the conductivity at 300 K", "their mean participation ratio at Γ", "per cent of the infrared intensity at Γ, by the Born charges of cell 2"], "by_wavenumber_per_cm": {"0 to 100": [1.9, 1.866, 14.9, 0.19, 0.0], "100 to 200": [12.6, 0.59, 30.1, 0.32, 0.6], "200 to 300": [13.7, 0.444, 22.9, 0.38, 1.5], "300 to 400": [13.6, 0.385, 17.8, 0.37, 1.8], "400 to 500": [13.1, 0.216, 8.3, 0.29, 2.4], "500 to 600": [8.3, 0.112, 2.4, 0.19, 5.0], "600 to 700": [9.2, 0.077, 1.4, 0.14, 8.3], "700 to 800": [10.4, 0.09, 1.5, 0.16, 33.3], "800 to 900": [7.4, 0.071, 0.7, 0.1, 25.6], "900 to 1000": [3.5, 0.03, 0.1, 0.05, 10.7], "1000 to 1100": [0.9, 0.009, 0.0, 0.02, 2.8], "1100 to 1200": [0.1, 0.003, 0.0, 0.01, 1.0], "1200 to 1300": [0.1, 0.0, 0.0, 0.01, 0.0], "1300 to 1400": [0.1, 0.0, 0.0, 0.01, 0.0], "1600 to 1700": [0.3, 0.0, 0.0, 0.01, 0.6], "2000 to 2100": [0.4, 0.0, 0.0, 0.01, 0.0], "2100 to 2200": [2.6, 0.002, 0.0, 0.01, 3.2], "2200 to 2300": [1.6, 0.002, 0.0, 0.01, 3.0], "2300 to 2400": [0.1, 0.0, 0.0, 0.01, 0.0], "2900 to 3000": [0.1, 0.0, 0.0, 0.01, 0.0]}}, "notes_on_the_results": {"remarks": ["2 of the 6 melts ended with crystallites or stacked layers, and are left out."]}, "run_times": ["r²SCAN+rVV10 relaxation, perturbation theory and Allen–Feldman sums in our DFT code, 3 runs (114 atoms): 657 to 708 s each on 16 vCPUs (AMD EPYC).", "r²SCAN+rVV10 relaxation, perturbation theory with a field and Allen–Feldman sums in our DFT code (112 atoms): 695 s on 16 vCPUs (AMD EPYC)."]}